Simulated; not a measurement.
{"formula": "BaZrO3", "space_group": "I4/mcm", "property": "point defect", "of": {"defect": "Ba on Zr's site"}, "method": {"name": "HSE06 supercell at one k-point, with the atoms held where r²SCAN left them after a search in PBEsol, and corrected for its size", "program": "VASP 6.6.1, with our DFT code for the band gap and the permittivities, and pydefect 0.10.1 for the correction", "known_error": "This sort of defect wasn't checked systematically, but donors' levels deeper than 0.1 eV were 0.3 eV from measured ones on average, and anion vacancies' 0.5 eV."}, "notes": ["The remaining notes are on the crystal's structure and ground state.", "The gap in r²SCAN is typically 20 to 30% too narrow, by our tests."], "caution": "Some of these results are doubtful; see the notes after them.", "structure": {"cell": {"a": 5.946, "c": 8.412}, "sites": [["Ba", "4b", 0, 0.5, 0.25], ["Zr", "4c", 0, 0, 0], ["O", "4a", 0, 0, 0.25], ["O", "8h", 0.2429, 0.7429, 0]], "relaxed_in": "r²SCAN", "starting_structure": "a calculated one from the Materials Project"}, "values": {"host_band_gap_eV": 4.7, "stable_charges": null, "transition_levels": [{"charges": "+3/0", "above_valence_band_eV": null, "below_conduction_band_eV": null}, {"charges": "0/-2", "above_valence_band_eV": 1.49, "below_conduction_band_eV": 3.21}]}, "ground_state": {"method": "r²SCAN", "program": "our DFT code", "energy_above_hull_meV_per_atom": 0, "magnetic_order": "none"}, "notes_on_the_results": {"notes": ["Charges from +4 to −2 were calculated, in a supercell of 60 atoms whose images lie 10.3 Å apart. There, at one mean-value k-point, away from Γ, VASP relaxed 24 defect structures with PBEsol, and then, with r²SCAN, the best at each charge that the defect held. A relaxation stops, often at its first step in the second functional, once it is predicted to gain under 4 meV more in the first or 8 meV in the second, and that gain is counted. One that runs out of steps may have up to 50 meV left. The size correction (after Kumagai and Oba) uses a static permittivity of 53.", "VASP then ran HSE06 on eight of the defect's structures and on the perfect cell, with the atoms held. Those are the states that were stable in r²SCAN or might become so, and the hybrid hasn't tested any other charge. The valence-band top is the perfect cell's highest level, moved by r²SCAN's step from its k-point to the true top, and the gap of 4.7 eV is HSE06's by our DFT code.", "The study in r²SCAN has these doubts. The closed shell at a charge of +2 came out unstable beside a stable open one, from whose structure it wasn't started. So a lower form or spin of it may have been missed, and its energy and levels aren't settled. The hybrid ran only on its structures, so a level beside a charge of +2 isn't settled here either.", "A carrier is widely spread in the hybrid. In so small a cell its exchange with itself and the size correction then make its level too deep, so that isn't settled.", "A charge of +4 isn't counted, since its last carriers are probably the band's own, which only so small a cell holds near the defect.", "As the Fermi level rises through the gap, the defect's charge seems to go from +4 to +3, then 0, then −2. (+4/+3) isn't settled, and came out 0.02 eV above the valence-band top and 4.68 eV below the conduction-band bottom. (+3/0) isn't settled, and came out 0.75 eV above the valence-band top and 3.95 eV below the conduction-band bottom. It takes more than one electron at once (negative U), and there the charge +2 lies 0.16 eV higher and +1 lies 0.40 eV higher. (0/−2) lies 1.49 eV above the valence-band top and 3.21 eV below the conduction-band bottom. It takes more than one electron at once (negative U), and there the charge −1 lies 0.42 eV higher.", "Counting from the valence-band top, the study from r²SCAN's energies, in the same gap, has (+3/0) at 0.74 eV; (0/−2) at 1.49 eV. Not all of that study's levels are settled.", "At a charge of −2, it has 6 O at 2.41 to 2.48 Å, where Zr had 6 O at 2.10 Å. At a charge of 0, it has 6 O at 2.42 to 2.85 Å, where Zr had 6 O at 2.10 Å, and lies 0.7 Å off the site, and one O atom has moved 1.6 Å away from the defect's site. At a charge of +3, with one unpaired electron and 86% of the atoms' spin on two O, it has 6 O at 2.39 to 2.61 Å, where Zr had 6 O at 2.10 Å, and lies 1.0 Å off the site, and 2 O atoms have moved 1.5 to 1.7 Å off their sites. At a charge of +4, with two unpaired electrons and 73% of the atoms' spin on four O, it has 6 O at 2.37 to 2.60 Å, where Zr had 6 O at 2.10 Å, and lies 1.0 Å off the site, and 2 O atoms have moved 1.5 to 1.6 Å off their sites.", "At a charge of +4, HSE06 leaves a force of 1.7 eV/Å, net of any in the perfect cell, on an atom, so that state might gain up to some tenths of an eV by relaxing. At a charge of +4 a carrier has a wide orbital, which in so small a cell gains up to 0.15 eV too much by exchange with itself, so it may be bound that much less.", "That near the valence-band top, and at so high a charge, (+4/+3) may not lie in the gap at all, given the error of the correction for the cell's size.", "Each charge's spin was chosen in PBEsol, at a k-point that splits degenerate levels, so a higher one may be the true one. This Ba has no valence electron left to give once the defect's charge is −2, so at 0 the further holes are on the host's atoms, some of which may have formed a new bond. Only the nearest neighbours are listed, so longer bonds may be left out.", "HSE06 often makes so wide a gap too narrow, by a few tenths of an eV or, in the widest, by over 2 eV, so levels may lie further from one edge or both than is given, and one just inside the true gap may be missed."]}, "run_times": {"this_property": ["Our DFT code, r²SCAN single point, 2 runs (10 atoms): 7 s (75 k-points) and 11 s (245 k-points) on 4 vCPUs (AMD EPYC).", "Our DFT code, HSE06 single point (10 atoms, 75 k-points): 12 s on 16 vCPUs (AMD EPYC).", "Our DFT code, r²SCAN single point with band energies (10 atoms, 5×5×5 k-mesh, bands at 4 k-points): 5 s on 4 vCPUs (AMD EPYC).", "Our DFT code, r²SCAN DFPT Γ-point phonons, permittivity and Born charges with their ground state (10 atoms, 75 k-points, further k-points of its own for the field's response): 11 s on 16 vCPUs (AMD EPYC).", "pydefect, finite-size charge corrections, 41 runs: 2 to 3 s each on 4 vCPUs, summing to 89 s.", "Its runs, timed or not, include those on the perfect crystal, and the semilocal search for the defect's structures."]}}